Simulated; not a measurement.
{"formula": "P2S7", "space_group": "P2_1/c", "property": "point defect", "of": {"defect": "S vacancy", "site": ["S", "4e", 0.4476, 0.0969, 0.6187]}, "method": {"name": "DD-RSH-CAM supercell at one k-point, with the atoms held where r²SCAN+rVV10 left them after a search in PBEsol, and corrected for its size", "program": "VASP 6.6.1, with our DFT code for the band gap and the permittivities, and pydefect 0.10.1 for the correction", "known_error": "Seven anion vacancies' levels were 0.2 eV from measured ones on average."}, "notes": ["Only the nearest neighbours are listed, so longer bonds may be left out.", "The remaining notes are on the crystal's structure and ground state.", "The gap in r²SCAN+rVV10 is typically 20 to 30% too narrow, by our tests."], "caution": "Some of these results are doubtful; see the notes after them.", "structure": {"cell": {"a": 6.506, "b": 10.755, "c": 12.64, "beta": 93.64}, "sites": [["P", "4e", 0.02, 0.1824, 0.1005], ["P", "4e", 0.3432, 0.7059, 0.8197], ["S", "4e", 0.0325, 0.6461, 0.8224], ["S", "4e", 0.0766, 0.2204, 0.9414], ["S", "4e", 0.1533, 0.6571, 0.1058], ["S", "4e", 0.2336, 0.0708, 0.1548], ["S", "4e", 0.2875, 0.6205, 0.3942], ["S", "4e", 0.404, 0.7404, 0.6605], ["S", "4e", 0.4476, 0.0969, 0.6187]], "relaxed_in": "r²SCAN+rVV10", "starting_structure": "a calculated one from the Materials Project"}, "values": {"host_band_gap_eV": 3.7, "stable_charges": null, "transition_levels": [{"charges": "0/-2", "above_valence_band_eV": null, "below_conduction_band_eV": null}]}, "ground_state": {"method": "r²SCAN+rVV10", "program": "our DFT code", "energy_above_hull_meV_per_atom": 0, "magnetic_order": "none"}, "notes_on_the_results": {"notes": ["Charges from +2 to −2 were calculated, in a supercell of 72 atoms whose images lie 12.6 Å apart. There, at one mean-value k-point, away from Γ, VASP relaxed eleven defect structures with PBEsol, and then, with r²SCAN+rVV10, the best at each charge that the defect held. A relaxation stops, often at its first step in the second functional, once it is predicted to gain under 4 meV more in the first or 8 meV in the second, and that gain is counted. One that runs out of steps may have up to 50 meV left. The size correction (after Kumagai and Oba) uses a static permittivity of 4.6 to 6.9 by axis. Of three sites it is on the one that is lowest at a charge of 0, by 0.06 and 1.06 eV in PBEsol. Its other charges were started only there, and on another site its levels may differ. Of the seven sites that S has, only three were calculated.", "VASP then ran DD-RSH-CAM on three of the defect's structures and on the perfect cell, with the atoms held. Those are the states that were stable in r²SCAN or might become so, and the hybrid hasn't tested any other charge. The valence-band top is the perfect cell's highest level, moved by r²SCAN's step from its k-point to the true top, and the gap of 3.7 eV is DD-RSH-CAM's by our DFT code. DD-RSH-CAM's share of exact exchange falls from 100% at short range to 20% at long range, which is the inverse of the crystal's electronic permittivity, and is half way between at 0.4 Å.", "The study in r²SCAN has these doubts. At a charge of −2, but for the move of the conduction-band bottom to HSE06's, electrons are bound hardly more deeply than in the perfect crystal, if at all, and may lie on the host. So that charge isn't counted. Whether a charge more negative than 0 is stable isn't known, since that turns on an energy that this method can't give. The hybrid ran only on its structures, so a level beside a charge of −2 isn't settled here either.", "As the Fermi level rises through the gap, the defect's charge seems to go from 0 to −2. (0/−2) isn't settled, and came out 3.29 eV above the valence-band top and 0.41 eV below the conduction-band bottom. It takes more than one electron at once (negative U), and there the charge −1 lies 0.16 eV higher. No positive state was found to be stable in the gap.", "Counting from the valence-band top, the study from r²SCAN+rVV10's energies, in HSE06's gap of 3.0 eV, has (0/−2) at 2.65 eV. That puts (0/−2) 0.31 eV below HSE06's conduction-band bottom. Not all of that study's levels are settled.", "At a charge of 0, its nearest P (at first 1.92 Å away) moves about 0.05 Å inwards. At a charge of −2, one S atom nearby moves 1.2 Å, to lie between two empty sites, and then has 1 P at 1.98 Å."]}, "run_times": {"this_property": ["Our DFT code, r²SCAN DFPT permittivity and Born charges with their ground state (36 atoms, 24 k-points, further k-points of its own for the field's response): 60 s on 16 vCPUs (AMD EPYC).", "Our DFT code, RPA@r²SCAN dielectric matrix at one q-point with its ground state (36 atoms, 2 k-points, 3,682 empty bands, 100 eV screening cutoff): 8.2 min on 16 vCPUs (AMD EPYC).", "Our DFT code, DD-RSH-CAM single point (36 atoms, 8 k-points): 2.5 min on 32 vCPUs (AMD EPYC).", "Our DFT code, DD-RSH-CAM's screened stand-in single point with band energies (36 atoms, 8 k-points, bands at 2 k-points): 4.7 min on 32 vCPUs (AMD EPYC).", "Our DFT code, r²SCAN single point (36 atoms, 12 k-points): 14 s on 4 vCPUs (AMD EPYC).", "Our DFT code, r²SCAN single point (36 atoms, 54 k-points): 11 s on 16 vCPUs (AMD EPYC).", "Our DFT code, r²SCAN single point with band energies, 3 runs (36 atoms, 12 k-points): from 10 s (bands at 9 k-points) to 25 s (bands at 61 k-points) on 16 vCPUs (AMD EPYC), summing to 51 s.", "Our DFT code, HSE06 single point with band energies (36 atoms, 8 k-points, bands at 2 k-points): 2.9 min on 32 vCPUs (AMD EPYC).", "Our DFT code, r²SCAN single point with band energies (36 atoms, 24 k-points, bands at 4 k-points): 12 s on 16 vCPUs (AMD EPYC).", "Our DFT code, r²SCAN DFPT Γ-point phonons, permittivity and Born charges with their ground state (36 atoms, 24 k-points, further k-points of its own for the field's response): 3.0 min on 16 vCPUs (AMD EPYC).", "pydefect, finite-size charge corrections, 11 runs: 2 to 3 s each on 4 vCPUs (AMD EPYC), summing to 29 s.", "Its runs, timed or not, include those on the perfect crystal, and the semilocal search for the defect's structures."]}}